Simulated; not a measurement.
{"fragment": "Mo(N(CH3)2)4", "formula": "MoC8H24N4", "covered_by": "N(CH3)2*, 3 in the cell, or 1.7 a nm²", "face": "Mo(110)", "about": "Part of a network of reactions for the thermal atomic layer deposition of Mo on itself. The slab was cut from the crystal at rev-vdW-DF2's lattice (a = 3.149 Å), and is 6.7 Å thick, with its lowest 50% of atoms held. In rev-vdW-DF2's tests of this slab with Cl, CO and an adatom, a finer k-mesh than the energies' moved an energy of adsorption by up to 0.03 eV (1.5%), a wider cell (where the site was the same) by 0.02 eV (0.8%), and more held layers by 0.02 eV (0.9%), where the percentages are of those energies' mean size. ", "method": "Plane-wave PAW DFT in our DFT code. rev-vdW-DF2 made the structures and vibrations, from starts that learned potentials proposed, and r²SCAN+rVV10, optB88-vdW and RPBE are single points on those structures. optB88-vdW is close kin to rev-vdW-DF2, so their agreement shows little. RPBE has no dispersion, so it binds large fragments too weakly, to the slab and to each other. A star marks what is adsorbed. Energies are electronic, with no zero-point energy unless they say so. PET-MAD ran with D3 dispersion. The slab is Mo100, with its lowest 50 atoms held, in a cell of 1.75 nm² by 25 Å, with a dipole correction. Its k-mesh is 2×2 shifted for structures and 3×3 for energies, which are extrapolated from a Gaussian smearing of 0.2 eV. Each energy had a search for lower electronic states. rev-vdW-DF2's also tested for a magnet, and the other methods have spin only where it found one. In a bond or a structure the slab's atoms are marked (s) and the layer's (l), and z is from the slab's highest atom under the layer alone. Atoms count as bonded within 1.22 times the sum of their covalent radii plus 0.1 Å, and hollows of different stacking aren't told apart. Wavenumbers are with the slab held still, so by the reduced mass the stretch of a bond to one of its atoms is too low, by up to about half where that atom is much the lighter. The layer is held still too, so the stretch of a heavy atom's bond to one of its light atoms can be several times too low. The layer's copies are spectators, and whatever the equation names is added to them. Every structure has that same count, which stay whole on the slab but are arranged anew, and its energy is taken against the layer alone, as its own search arranged it, which needn't be the lowest way. What is added can squeeze the spectators into the rest of a small cell, which can cost more than on a wide face at this coverage. Only a metal atom that is added, bare or in a complex, may bond to spectators, and not if one of its ligands is their like. Any other bond to one counts as another species, and so as another step. Whether such a layer would form, or last at a process's temperature, isn't tested here.", "the_layer_alone_in_rev-vdW-DF2": {"copies_by_their_bonds": {"N to 2 Mo": 3}}, "known_errors": ["Against 9 binding energies of H, O and small molecules on Ru, Rh and Ir, derived from measurements, the mean absolute error was 0.33 eV (29% of the mean size) in rev-vdW-DF2, 0.49 (43%) in r²SCAN+rVV10, 0.33 (29%) in optB88-vdW and 0.29 (25%) in RPBE. In rev-vdW-DF2, all of them were too strong. RPBE's error is mostly that of NH₃ and two alkanes, which it binds too weakly or not at all. In rev-vdW-DF2, 7 differences between them of over 0.2 eV (0.61 on average) were 25% off, and 100% had the right sign. So rev-vdW-DF2 missed our pass mark (0.2 eV and 25%, with differences under 50% off and 85% right in sign). Trends between faces are barely tested. No measured case had a halogen, a precursor or a large ligand, or was on Mo or a compound.", "In all 26 whole reactions that were checked against tabulated enthalpies (of metal halides, carbonyls and RuO₄), all four methods put the way from the gaseous precursor to the film too far uphill, by a mean 1.6 to 1.9 eV a molecule (47% to 57% of the mean size). Their spread doesn't show this error, and how it's shared among the steps is unknown.", "That check is of clean faces. Among spectators only two values were checked, water's binding among O on Ru and CO's barrier to burning among O on Rh (with 0.44 of a layer, against the measured 0.5), and the mean absolute error was 0.18 eV (20% of the mean size) in rev-vdW-DF2, 0.33 (37%) in r²SCAN+rVV10, 0.18 (21%) in optB88-vdW and 0.27 (30%) in RPBE. These are too few for a pass.", "A lower arrangement may exist. A fragment that is no step's reactant has seldom had such a start.", "Of 161 random states and tops on covered faces, a search twice as long from another seed found one lower by over 0.1 eV for 29 (18%), by 1.12 eV at most, and only a higher one for 25. It found one for 1 of the 2 that had none.", "In 14 random cases with no spin in the narrower cells, VASP's r²SCAN+rVV10 gave the saddles' heights over their two ends within 0.008 eV of this program's on average (1.0% of their mean size), and 0.04 eV at worst."], "search": "The learned potential PET-MAD relaxed 56 starts, and then 32 changes to the lowest. The starts brought the free molecule down onto the layer or into a hole in it, or took its poses from the clean face, so a lower form may lie behind a barrier. Some were set aside, as it broke up (1 start). Another learned potential relaxed the lowest again. DFT relaxed 5 of the proposed structures. The given state is from one that was taken from the path of a step.", "reaction": "Mo(N(CH3)2)4(g) → Mo(N(CH3)2)4*", "its_energy_eV": {"covered": {"rev-vdW-DF2": -3.63, "r²SCAN+rVV10": -3.98, "optB88-vdW": -3.69, "RPBE": 0.23, "range": "4.21 eV, 146% of their mean size (0.35 eV without RPBE)", "signs": "differ, but only by RPBE's"}, "clean": {"rev-vdW-DF2": -4.01, "r²SCAN+rVV10": -4.4, "optB88-vdW": -3.98, "RPBE": -0.48}}, "rise_from_the_clean_face_eV": {"rev-vdW-DF2": 0.38, "r²SCAN+rVV10": 0.42, "optB88-vdW": 0.29, "RPBE": 0.7, "range": "0.41 eV, 92% of their mean size (0.13 eV without RPBE)", "signs": "agree"}, "entrance": "PET-MAD pressed the molecule through the layer onto the slab and lifted it off in several ways, and DFT relaxed only the highest point of the lowest one or two, with the height of its centre held and springs that keep its bonds from stretching far, which can raise it. A point whose layer then moved by over 0.8 Å is passed over, so the easiest way in may be lower. It lay 5.1 Å from the slab, and at -0.32 eV against the free molecule in rev-vdW-DF2. So no clear barrier over the gas was seen, but the potential may hide one further in. The layer moved by up to 0.3 Å in that relaxation, so a point further in may lie higher.", "in_rev-vdW-DF2": {"bonded": "Mo to 4 Mo; N to 1 Mo (×3)", "bonded_on_the_clean_face": "Mo to 4 Mo; N to 1 Mo (×3)", "bonds_to_the_slab_Å": {"Mo1–Mo(s)": [2.52, 2.86, 2.99, 3.06], "N6–Mo(s)": [2.17], "N24–Mo(s)": [2.18], "N33–Mo(s)": [2.19]}, "own_bonds_Å": {"Mo1–N6": 2.37, "C2–N6": 1.47, "N6–C7": 1.48, "Mo1–N15": 2.02, "C11–N15": 1.45, "N15–C16": 1.44, "Mo1–N24": 2.18, "C20–N24": 1.47, "N24–C25": 1.47, "Mo1–N33": 2.3, "C29–N33": 1.48, "N33–C34": 1.47}, "bader_charge_e": -1.02, "bader_charges_e": {"Mo1": 1.11, "C2": 0.3, "N6": -1.07, "C7": 0.3, "C11": 0.33, "N15": -1.06, "C16": 0.35, "C20": 0.28, "N24": -1.09, "C25": 0.29, "C29": 0.3, "N33": -1.07, "C34": 0.29}, "work_function_eV": {"the_layer_alone": 3.85, "with_it": 3.19}, "wavenumbers_cm-1": "51 61 71 73 78 109 116 134 137 144 155 180 181 188 202 211 214 224 232 239 247 259 262 268 283 301 311 323 371 383 410 414 432 474 482 496 529 545 579 890 898 907 922 977 981 981 1038 1047 1051 1052 1057 1064 1067 1094 1098 1102 1104 1110 1147 1155 1156 1159 1219 1328 1336 1346 1372 1372 1376 1378 1386 1391 1392 1398 1400 1403 1411 1416 1418 1422 1428 1432 1438 1450 1462 1478 1490 2728 2744 2802 2808 2814 2822 2833 2834 2838 2852 2859 2866 2871 2878 2890 2890 2892 2908 2909 2924 2928 3010 3026 3098", "to_the_nearest_spectators_Å": ["H18–H(l) 2.12", "H32–H(l) 2.18", "H10–H(l) 2.45"], "structure_Å": "Mo1 0.00 0.00 2.13; C2 3.09 -0.38 2.62; H3 2.98 0.62 2.17; H4 3.12 -0.24 3.72; H5 4.08 -0.82 2.34; N6 1.99 -1.28 2.23; C7 2.25 -2.50 3.04; H8 1.95 -2.35 4.10; H9 1.75 -3.39 2.64; H10 3.33 -2.72 3.02; C11 0.52 0.38 4.90; H12 -0.03 1.05 5.59; H13 1.44 0.03 5.43; H14 -0.12 -0.51 4.74; N15 0.84 1.04 3.65; C16 1.67 2.19 3.84; H17 1.19 2.95 4.50; H18 1.90 2.65 2.87; H19 2.63 1.92 4.33; C20 -2.69 -1.62 2.67; H21 -3.26 -0.85 2.11; H22 -3.22 -2.58 2.57; H23 -2.70 -1.33 3.74; N24 -1.33 -1.73 2.14; C25 -0.80 -2.99 2.69; H26 0.09 -3.31 2.13; H27 -1.56 -3.79 2.63; H28 -0.50 -2.89 3.76; C29 -2.82 1.45 3.19; H30 -2.45 1.21 4.22; H31 -3.35 2.41 3.24; H32 -3.55 0.70 2.89; N33 -1.70 1.56 2.24; C34 -1.12 2.88 2.56; H35 -0.88 2.96 3.64; H36 -0.15 3.04 2.03; H37 -1.84 3.69 2.32; Mo(s) -1.12 -1.51 -0.03; Mo(s) -1.98 1.15 0.10; Mo(s) 1.66 -1.43 0.09; Mo(s) 0.73 1.06 -0.04; H(l) 2.93 4.35 2.14; H(l) -5.48 -0.18 3.38; H(l) 4.25 -4.97 3.28"}, "doubts": ["Some of these results are doubtful; see the notes after them."], "notes_on_the_results": {"doubts": ["In rev-vdW-DF2 1 of 4 starts of Mo(N(CH3)2)4* on the clean face didn't stay as they were. The lowest of those became Mo(N(CH3)2)3* + N(CH3)2*, 0.15 eV above the given state, which may be short-lived."]}, "run_times": ["a search for a fragment's layers with the learned potential PET-MAD (217 atoms): 5,768 s on 16 vCPUs (AMD EPYC).", "anneals by molecular dynamics, and relaxations with a learned potential, and not DFT (127 atoms): 140 s on one shared H100.", "relaxations with a learned potential, and not DFT, 2 runs (127 to 164 atoms): 2 s each on one shared H100.", "rev-vdW-DF2 relaxation of a slab in our DFT code, 9 runs (127 to 164 atoms): 183 to 2,365 s each on 16 vCPUs (AMD EPYC, Intel Xeon).", "rev-vdW-DF2 single point on a slab in our DFT code, with a search for lower electronic states, 3 runs (127 atoms): 65 to 1,204 s each on 16 vCPUs (AMD EPYC, Intel Xeon).", "a search for a fragment's poses with the learned potential PET-MAD (137 atoms): 849 s on 16 vCPUs (AMD EPYC).", "a search for a fragment's poses among spectators with the learned potential PET-MAD (164 atoms): 2,399 s on 16 vCPUs (AMD EPYC).", "r²SCAN+rVV10 single point on a slab in our DFT code, with a search for lower electronic states, 3 runs (127 to 164 atoms): 257 to 649 s each on 16 vCPUs (AMD EPYC, Intel Xeon).", "optB88-vdW single point on a slab in our DFT code, with a search for lower electronic states, 3 runs (127 to 164 atoms): 144 to 238 s each on 16 vCPUs (AMD EPYC, Intel Xeon).", "RPBE single point on a slab in our DFT code, with a search for lower electronic states, 3 runs (127 to 164 atoms): 136 to 259 s each on 16 vCPUs (AMD EPYC, Intel Xeon).", "a run of our DFT code that needed more memory, 4 runs (127 to 164 atoms): 185 to 2,395 s each on 16 vCPUs (AMD EPYC, Intel Xeon).", "rev-vdW-DF2 single point on a slab in our DFT code, with a search for lower electronic states, 4 runs (127 to 164 atoms): 407 to 672 s each on 32 vCPUs (AMD EPYC, Intel Xeon).", "rev-vdW-DF2 force constants of an adsorbate by finite differences in our DFT code, 7 runs (164 atoms): 1,041 to 3,313 s each on 16 vCPUs (AMD EPYC, Intel Xeon).", "rev-vdW-DF2 relaxation with a molecule's height held in our DFT code, with the learned potential PET-MAD choosing the steps (164 atoms): 1,607 s on 32 vCPUs (Intel Xeon).", "rev-vdW-DF2 relaxation with a molecule's height held in our DFT code, with the learned potential PET-MAD choosing the steps (164 atoms): 1,986 s on 16 vCPUs (AMD EPYC).", "r²SCAN+rVV10 single point on a slab in our DFT code, with a search for lower electronic states (164 atoms): 928 s on 32 vCPUs (Intel Xeon).", "optB88-vdW single point on a slab in our DFT code, with a search for lower electronic states (164 atoms): 1,539 s on 32 vCPUs (Intel Xeon).", "RPBE single point on a slab in our DFT code, with a search for lower electronic states (164 atoms): 354 s on 32 vCPUs (AMD EPYC)."]}